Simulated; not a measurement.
{"formula": "Mn(OH)Br", "space_group": "P6_3mc", "property": "magnetic ground state among collinear orders", "method": {"name": "r²SCAN+U+rVV10 (U = 1.7 eV on Mn)", "program": "dft", "known_error": "On oxides and halides with a U in our tests, it told rightly whether a magnet has a net moment or is an antiferromagnet in 158 of 184, missed measured ordered moments by 0.3 μB on average, and gave an order to 10 of 11 that really have none. Its competing phases and elements may have used any of our builds. Put on one zero, their energies agreed within 0.13 meV per atom in nine of ten, but about one magnetic run in fifty ended in another state."}, "notes": ["The moments are spins alone, and a site's is that within a sphere whose radius is about 0.4 of its atom's shortest bond.", "In our tests on oxides of divalent Mn or Ni, the gap in r²SCAN with a U was mostly too narrow, by up to 1.8 eV."], "caution": "Some of these results are doubtful; see the notes after them.", "values": {"magnetic_order": "antiferromagnetic", "kind_of_order_is_decided_in_this_method": true, "net_moment_μB_per_formula_unit": 0.0, "site_moments_μB": {"Mn": [4.27, -4.27], "Br": [0.06, -0.06]}, "list_of_orders": [{"order": "the ground state's order (spins opposed in none of the Mn–Mn pairs at 3.60 Å, all at 5.64 Å and none at 6.23 Å)", "energy_meV_per_magnetic_atom": -4.2}, {"order": "spins opposed in 2/3 of the Mn–Mn pairs at 3.60 Å, 2/3 at 5.64 Å and 1/3 at 6.23 Å", "energy_meV_per_magnetic_atom": -4.1}, {"order": "spins opposed in 2/3 of the Mn–Mn pairs at 3.60 Å, 2/3 at 5.64 Å and 2/3 at 6.23 Å", "energy_meV_per_magnetic_atom": -3.4}, {"order": "spins opposed in 2/3 of the Mn–Mn pairs at 3.60 Å, 1/3 at 5.64 Å and 1/3 at 6.23 Å", "energy_meV_per_magnetic_atom": -3.3}, {"order": "parallel spins", "energy_meV_per_magnetic_atom": 0}]}, "structure": {"cell": {"a": 3.596, "c": 10.462}, "sites": [["Mn", "2b", "1/3", "2/3", 0], ["O", "2a", 0, 0, 0.0676], ["H", "2a", 0, 0, 0.1604], ["Br", "2b", "1/3", "2/3", 0.326]], "relaxed_in": "r²SCAN+U+rVV10 (U = 1.7 eV on Mn)", "starting_structure": "a calculated one from the Alexandria database"}, "ground_state": {"method": "r²SCAN+U+rVV10", "program": "dft", "energy_above_hull_meV_per_atom": 36}, "notes_on_the_results": {"notes": ["By their coarse meshes of k-points, the list's energies can be several meV off.", "The crystal lies 36 meV per atom above another structure of this formula, one from our own calculations in space group C2/m.", "Spins are parallel out to 3.60 Å, and opposed in all of the Mn–Mn pairs at 5.63 Å and in none at 6.23 Å. The spins form alternating (001) layers, 5.2 Å apart.", "No state is clearly lower than this one, of those found from eight collinear starts. The list's distances and energies, per Mn, are from rougher runs with fewer k-points, on the structure relaxed from parallel spins. With the two compared states relaxed and with the full k-points, this state lies 4.3 meV per Mn below parallel spins. In rougher runs, whose k-points may differ, another magnetic order lies only 1.0 meV per Mn above the one that is given, and has a gap in r²SCAN+U+rVV10 that is about 0.3 eV wider. The list leaves out further states, from −2.8 up."]}}